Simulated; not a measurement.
{"formula": "Tb2Cr2C3", "space_group": "C2/m", "property": "altermagnetism and spin splitting", "method": {"name": "r²SCAN", "program": "our DFT code", "known_error": "Its classing of a given order agreed with a second analysis for all 137 antiferromagnets in our tests, so it is as sure as the calculated order and structure."}, "notes": ["In the calculated order, spins are opposed in all of the Cr–Cr pairs at 2.62 Å and in none at 3.41 Å. The real crystal's pattern can be another.", "The class leaves out the moments of the 4f electrons that are held in the core, and so holds only while those have no order of their own.", "The remaining notes are on the crystal's structure and ground state.", "Tb is calculated as trivalent, with its 4f electrons held in the core, so their moment and levels are left out. Its PAW file is pslibrary's, regenerated with an added f projector that was set by agreement with VASP.", "r²SCAN can give a metal moments that are too large, or that the real one lacks, and can choose the wrong order."], "structure": {"cell": {"a": 10.386, "b": 3.405, "c": 5.572, "beta": 105.56}, "sites": [["Tb", "4i", 0.3951, 0, 0.6824], ["Cr", "4i", 0.1567, 0, 0.8916], ["C", "2a", 0, 0, 0], ["C", "4i", 0.2881, 0, 0.2266]], "relaxed_in": "r²SCAN", "starting_structure": "a calculated one from the Materials Project"}, "values": {"is_altermagnet_without_4f_moments": false, "largest_spin_moment_within_a_sphere_without_4f_moments_μB": 0.77}, "ground_state": {"method": "r²SCAN", "program": "our DFT code", "energy_above_hull_meV_per_atom": 0, "magnetic_order_without_4f_moments": "antiferromagnetic"}, "notes_on_the_results": {"notes": ["It isn't an altermagnet, since a translation takes one spin's atoms to the other's, which makes the two spins' bands the same at every k-point. None of the orders that were searched is one."]}}